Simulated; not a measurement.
{"formula": "C9H16ClCuNO8", "space_group": "P-1", "property": "electric field gradients and quadrupole couplings", "method": {"name": "r²SCAN+rVV10", "program": "dft", "known_error": "In our tests on 74 crystals, none a known magnet or with a U, 83 quadrupole couplings lay typically 10% from the measured ones, but small ones can be far off, and in four salts with nearly degenerate d orbitals Fe's Mössbauer splittings were mostly 1.6 to 3 times too large."}, "notes": ["The gradients are for atoms at rest. Vzz is the tensor's principal value of largest size. A coupling is the size of eQVzz/h, for the isotope's tabulated quadrupole moment Q (Stone, IAEA, INDC(NDS)-0833, 2021). A site's number counts its element's sites in the structure's order.", "The gradients are those of the magnetic state, whose order, uneven filling of the orbitals or slight distortion can give a site a gradient or an asymmetry that the structure's symmetry forbids. Where it makes a site's atoms differ, the largest is given. An NQR line leaves out the hyperfine field of that order, which would split it.", "Our tests had no ²H, and no ¹⁴N in a molecule. Where water or a CH₃, NH₃ or NH₄ group turns, a measured coupling is an average, and can be far smaller.", "The remaining notes are on the crystal's structure and ground state.", "r²SCAN binds monovalent Cu in oxides too weakly against divalent Cu and the metal, by about 0.1 eV for each Cu atom in our test against measurement. So it makes Cu₂O unstable against CuO and Cu, though the real one is stable.", "Without a U, the gap in r²SCAN+rVV10 of a compound with moments on an open d shell can be several times too narrow.", "r²SCAN+rVV10 can choose the wrong magnetic order, or give one to a crystal that really has none."], "caution": "Some of these results are doubtful; see the notes after them.", "structure": {"cell": {"a": 8.832, "b": 8.728, "c": 10.114, "alpha": 79.34, "beta": 80.23, "gamma": 63.29}, "sites": [["N", "2i", 0.212, 0.079, 0.2837], ["H", "2i", 0.0059, 0.303, 0.3401], ["H", "2i", 0.0409, 0.214, 0.5845], ["H", "2i", 0.1271, 0.1161, 0.8249], ["H", "2i", 0.1392, 0.4039, 0.1558], ["H", "2i", 0.1515, 0.848, 0.1329], ["H", "2i", 0.1735, 0.3527, -0.009], ["H", "2i", 0.2124, 0.3492, 0.7269], ["H", "2i", 0.2333, 0.4537, 0.5848], ["H", "2i", 0.2598, 0.6562, 0.1966], ["H", "2i", 0.278, 0.0361, 0.0829], ["H", "2i", 0.2793, 0.9256, 0.6571], ["H", "2i", 0.3131, 0.0669, 0.8372], ["H", "2i", 0.3253, 0.547, 0.7289], ["H", "2i", 0.4191, 0.8528, 0.2375], ["H", "2i", 0.4719, 0.7439, 0.4803], ["H", "2i", 0.496, 0.576, 0.7169], ["Cu", "2i", 0.3246, 0.6612, 0.9429], ["C", "2i", 0.0074, 0.1612, 0.1188], ["C", "2i", 0.1061, 0.1807, 0.3772], ["C", "2i", 0.1279, 0.1286, 0.5125], ["C", "2i", 0.1846, 0.1409, 0.1387], ["C", "2i", 0.2144, 0.301, 0.0921], ["C", "2i", 0.2601, 0.9704, 0.5515], ["C", "2i", 0.3414, 0.9252, 0.3192], ["C", "2i", 0.3676, 0.8678, 0.4534], ["C", "2i", 0.4006, 0.2594, 0.0882], ["O", "2i", 0.0211, 0.9696, 0.8475], ["O", "2i", 0.0957, 0.6921, 0.9302], ["O", "2i", 0.2052, 0.1673, 0.8206], ["O", "2i", 0.2252, 0.4535, 0.6824], ["O", "2i", 0.2622, 0.7454, 0.1208], ["O", "2i", 0.3754, 0.6191, 0.7539], ["O", "2i", 0.4389, 0.3871, 0.0495], ["O", "2i", 0.4934, 0.8901, 0.8794], ["Cl", "2i", 0.2545, 0.492, 0.3686]], "relaxed_in": "r²SCAN+rVV10", "starting_structure": "a measured one from the Crystallography Open Database"}, "values": {"sites": {"N": {"Vzz_1e21_V_per_m2": -2.37, "asymmetry": 0.23, "isotope": "14N", "quadrupole_coupling_size_MHz": 1.17, "highest_NQR_line_MHz": 0.947}, "H1": {"Vzz_1e21_V_per_m2": 2.54, "asymmetry": 0.1, "isotope": "2H", "quadrupole_coupling_size_MHz": 0.175, "highest_NQR_line_MHz": 0.136}, "H2": {"Vzz_1e21_V_per_m2": 2.77, "asymmetry": 0.05, "isotope": "2H", "quadrupole_coupling_size_MHz": 0.192, "highest_NQR_line_MHz": 0.146}, "H3": {"Vzz_1e21_V_per_m2": 4.02, "asymmetry": 0.1, "isotope": "2H", "quadrupole_coupling_size_MHz": 0.278, "highest_NQR_line_MHz": 0.215}, "H4": {"Vzz_1e21_V_per_m2": 2.68, "asymmetry": 0.07, "isotope": "2H", "quadrupole_coupling_size_MHz": 0.186, "highest_NQR_line_MHz": 0.142}, "H5": {"Vzz_1e21_V_per_m2": 2.9, "asymmetry": 0.12, "isotope": "2H", "quadrupole_coupling_size_MHz": 0.201, "highest_NQR_line_MHz": 0.157}, "H6": {"Vzz_1e21_V_per_m2": 2.72, "asymmetry": 0.05, "isotope": "2H", "quadrupole_coupling_size_MHz": 0.188, "highest_NQR_line_MHz": 0.143}, "H7": {"Vzz_1e21_V_per_m2": 3.24, "asymmetry": 0.12, "isotope": "2H", "quadrupole_coupling_size_MHz": 0.224, "highest_NQR_line_MHz": 0.175}, "H8": {"Vzz_1e21_V_per_m2": 3.62, "asymmetry": 0.11, "isotope": "2H", "quadrupole_coupling_size_MHz": 0.25, "highest_NQR_line_MHz": 0.194}, "H9": {"Vzz_1e21_V_per_m2": 3.15, "asymmetry": 0.12, "isotope": "2H", "quadrupole_coupling_size_MHz": 0.218, "highest_NQR_line_MHz": 0.17}, "H10": {"Vzz_1e21_V_per_m2": 2.57, "asymmetry": 0.07, "isotope": "2H", "quadrupole_coupling_size_MHz": 0.178, "highest_NQR_line_MHz": 0.136}, "H11": {"Vzz_1e21_V_per_m2": 2.81, "asymmetry": 0.03, "isotope": "2H", "quadrupole_coupling_size_MHz": 0.194, "highest_NQR_line_MHz": 0.147}, "H12": {"Vzz_1e21_V_per_m2": 3.55, "asymmetry": 0.13, "isotope": "2H", "quadrupole_coupling_size_MHz": 0.245, "highest_NQR_line_MHz": 0.192}, "H13": {"Vzz_1e21_V_per_m2": 2.63, "asymmetry": 0.14, "isotope": "2H", "quadrupole_coupling_size_MHz": 0.182, "highest_NQR_line_MHz": 0.143}, "H14": {"Vzz_1e21_V_per_m2": 2.82, "asymmetry": 0.1, "isotope": "2H", "quadrupole_coupling_size_MHz": 0.195, "highest_NQR_line_MHz": 0.151}, "H15": {"Vzz_1e21_V_per_m2": 2.79, "asymmetry": 0.06, "isotope": "2H", "quadrupole_coupling_size_MHz": 0.193, "highest_NQR_line_MHz": 0.148}, "H16": {"Vzz_1e21_V_per_m2": 3.26, "asymmetry": 0.11, "isotope": "2H", "quadrupole_coupling_size_MHz": 0.225, "highest_NQR_line_MHz": 0.175}, "Cu": {"Vzz_1e21_V_per_m2": -13.3, "asymmetry": 0.14, "Vzz_axis": "at 90° to its shortest bond (to O)", "isotope": "63Cu", "quadrupole_coupling_size_MHz": 70.9, "highest_NQR_line_MHz": 35.5}, "C1": {"Vzz_1e21_V_per_m2": 3.58, "asymmetry": 0.26}, "C2": {"Vzz_1e21_V_per_m2": -3.67, "asymmetry": 0.63}, "C3": {"Vzz_1e21_V_per_m2": 3.29, "asymmetry": 0.21}, "C4": {"Vzz_1e21_V_per_m2": 3.9, "asymmetry": 0.39}, "C5": {"Vzz_1e21_V_per_m2": 1.3, "asymmetry": 0.72}, "C6": {"Vzz_1e21_V_per_m2": 4.61, "asymmetry": 0.1}, "C7": {"Vzz_1e21_V_per_m2": -3.6, "asymmetry": 0.6}, "C8": {"Vzz_1e21_V_per_m2": 3.23, "asymmetry": 0.2}, "C9": {"Vzz_1e21_V_per_m2": 3.89, "asymmetry": 0.49}, "O1": {"Vzz_1e21_V_per_m2": -12.4, "asymmetry": 0.63, "isotope": "17O", "quadrupole_coupling_size_MHz": 7.69, "highest_NQR_line_MHz": 2.16}, "O2": {"Vzz_1e21_V_per_m2": -9.8, "asymmetry": 0.94, "isotope": "17O", "quadrupole_coupling_size_MHz": 6.07, "highest_NQR_line_MHz": 1.62}, "O3": {"Vzz_1e21_V_per_m2": -14.1, "asymmetry": 0.77, "isotope": "17O", "quadrupole_coupling_size_MHz": 8.72, "highest_NQR_line_MHz": 2.4}, "O4": {"Vzz_1e21_V_per_m2": -13.2, "asymmetry": 0.78, "isotope": "17O", "quadrupole_coupling_size_MHz": 8.18, "highest_NQR_line_MHz": 2.24}, "O5": {"Vzz_1e21_V_per_m2": -12.5, "asymmetry": 0.61, "isotope": "17O", "quadrupole_coupling_size_MHz": 7.75, "highest_NQR_line_MHz": 2.19}, "O6": {"Vzz_1e21_V_per_m2": -12.5, "asymmetry": 0.6, "isotope": "17O", "quadrupole_coupling_size_MHz": 7.71, "highest_NQR_line_MHz": 2.18}, "O7": {"Vzz_1e21_V_per_m2": 10.2, "asymmetry": 0.43, "isotope": "17O", "quadrupole_coupling_size_MHz": 6.3, "highest_NQR_line_MHz": 1.83}, "O8": {"Vzz_1e21_V_per_m2": -14.0, "asymmetry": 0.37, "isotope": "17O", "quadrupole_coupling_size_MHz": 8.64, "highest_NQR_line_MHz": 2.53}, "Cl": {"Vzz_1e21_V_per_m2": 3.41, "asymmetry": 0.94, "isotope": "35Cl", "quadrupole_coupling_size_MHz": 6.73, "highest_NQR_line_MHz": 3.83}}}, "ground_state": {"method": "r²SCAN+rVV10", "program": "dft", "energy_above_hull_meV_per_atom": 144, "magnetic_order": "ferromagnetic", "kind_of_order_is_decided_in_this_method": false}, "notes_on_the_results": {"notes": ["By Löwdin's projections, Cu's d orbitals hold 9.27 electrons, and dxy + dx²−y² − (dxz + dyz)/2 − dz² is −0.64, with z along the axis of Vzz. These counts move charge from anions to cations, so they compare only between sites with like neighbours, and to about 0.03 electron. A positive imbalance makes Vzz more positive, but uneven p orbitals, which aren't counted, often outweigh it.", "Where the asymmetry is near 1, Vzz's sign and axis say little.", "The remaining notes are on the crystal's structure and ground state.", "Its volume ends 5% smaller than in the measured structure from which it began. The calculation leaves out thermal and zero-point expansion.", "The magnetic order is undecided, since the lowest states are too close to rank with confidence."]}, "run_times": {"this_property": ["r²SCAN+rVV10 single point with electric field gradients (72 atoms, 64 k-points, spin-polarised): 95 s on 16 vCPUs (AMD EPYC).", "r²SCAN+rVV10 single point (72 atoms, 64 k-points, spin-polarised): 2.6 min on 16 vCPUs (AMD EPYC).", "Together these used 67 vCPU-minutes."]}}